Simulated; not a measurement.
{"formula": "VMnPd6", "space_group": "P4/mmm", "property": "electric field gradients and quadrupole couplings", "method": {"name": "r²SCAN", "program": "our DFT code", "known_error": "In our tests on 74 crystals, none a known magnet or with a U, 83 quadrupole couplings lay typically 10% from the measured ones, but small ones can be far off, and in four salts with nearly degenerate d orbitals Fe's Mössbauer splittings were mostly 1.6 to 3 times too large."}, "notes": ["The gradients are for atoms at rest. Vzz is the tensor's principal value of largest size. A coupling is the size of eQVzz/h, for the isotope's tabulated quadrupole moment Q (Stone, IAEA, INDC(NDS)-0833, 2021). A site's number counts its element's sites in the structure's order.", "The gradients are those of the magnetic state, whose order, uneven filling of the orbitals or slight distortion can give a site a gradient or an asymmetry that the structure's symmetry forbids. Where it makes a site's atoms differ, the largest is given. An NQR line leaves out the hyperfine field of that order, which would split it.", "The remaining notes are on the crystal's structure and ground state.", "r²SCAN can give a metal moments that are too large, or that the real one lacks, and can choose the wrong order."], "caution": "Some of these results are doubtful; see the notes after them.", "structure": {"cell": {"a": 3.888, "c": 7.784}, "sites": [["V", "1a", 0, 0, 0], ["Mn", "1b", 0, 0, 0.5], ["Pd", "1c", 0.5, 0.5, 0], ["Pd", "1d", 0.5, 0.5, 0.5], ["Pd", "4i", 0, 0.5, 0.2448]], "relaxed_in": "r²SCAN", "starting_structure": "a calculated one from the Alexandria database"}, "values": {"sites": {"V": {"Vzz_1e21_V_per_m2": -0.03}, "Mn": {"Vzz_1e21_V_per_m2": 0.49, "asymmetry": 0.0, "isotope": "55Mn", "quadrupole_coupling_size_MHz": 3.93, "highest_NQR_line_MHz": 1.18}, "Pd1": {"Vzz_1e21_V_per_m2": -7.19, "asymmetry": 0.0, "isotope": "105Pd", "quadrupole_coupling_size_MHz": 115, "highest_NQR_line_MHz": 34.4}, "Pd2": {"Vzz_1e21_V_per_m2": -3.62, "asymmetry": 0.0, "isotope": "105Pd", "quadrupole_coupling_size_MHz": 57.7, "highest_NQR_line_MHz": 17.3}, "Pd3": {"Vzz_1e21_V_per_m2": -5.69, "asymmetry": 0.07, "isotope": "105Pd", "quadrupole_coupling_size_MHz": 90.9, "highest_NQR_line_MHz": 27.2}}}, "ground_state": {"method": "r²SCAN", "program": "our DFT code", "energy_above_hull_meV_per_atom": 0, "magnetic_order": "antiferromagnetic"}, "notes_on_the_results": {"notes": ["At V, a coarser mesh of k-points changes the gradient by 119%.", "By Löwdin's projections, V's d orbitals hold 3.68 electrons, and dxy + dx²−y² − (dxz + dyz)/2 − dz² is −0.01, with z along the axis of Vzz. These counts move charge from anions to cations, so they compare only between sites with like neighbours, and to about 0.03 electron. A positive imbalance makes Vzz more positive, but uneven p orbitals, which aren't counted, often outweigh it.", "The gradient at Pd1, Pd2 and Pd3 is what is left of large parts that cancel. In our repeats of gradients over 0.3 × 10²¹ V/m² that passed our other checks, our DFT code's and VASP's sizes differed by over a quarter at 3 of 36 sites of Pd and 12 of 55 of Pt.", "At Mn, Pd1, Pd2 and Pd3, a coarser mesh of k-points may change the gradient by up to a quarter, or by 0.04 × 10²¹ V/m² where it is small.", "At V the asymmetry comes out as 0.00, with Vzz along c, and 51V's coupling and highest NQR line as 0.033 and 0.007 MHz. Only Vzz is given as a value, and it shows only that the gradient is near zero, since in a metal so small a one may be mostly the k-mesh's noise."]}, "run_times": {"this_property": ["Our DFT code, r²SCAN single point with electric field gradients, 2 runs (16 atoms, spin-polarised): 45 s (392 k-points) and 85 s (768 k-points) on 16 vCPUs (AMD EPYC).", "Our DFT code, r²SCAN single point (16 atoms, 392 k-points, spin-polarised): 59 s on 16 vCPUs (AMD EPYC).", "Together these used 50 vCPU-minutes."]}}